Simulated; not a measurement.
{"step": "Rh(CH3C(O)CHC(CH2)O)(cod)* → Rh(cod)* + CH3C(O)CHC(CH2)O*", "abbreviations": {"cod": "1,5-cyclooctadiene, C8H12"}, "face": "Rh(111)", "about": "Part of a network of reactions for the thermal atomic layer deposition of Rh on itself. The slab was cut from the crystal at rev-vdW-DF2's lattice (a = 3.811 Å), and is 6.6 Å thick, with its lowest 50% of atoms held. In rev-vdW-DF2's tests of this slab with Cl, CO and an adatom, a finer k-mesh than the energies' moved an energy of adsorption by up to 0.01 eV (0.6%), a wider cell (where the site was the same) by 0.04 eV (2.1%), and more held layers by 0.06 eV (3.0%), where the percentages are of those energies' mean size. The clean slab has no moment in rev-vdW-DF2, but r²SCAN+rVV10 has a magnetic state that is 3 meV an atom lower, which isn't used.", "method": "Plane-wave PAW DFT in our DFT code. rev-vdW-DF2 made the structures and vibrations, from starts that learned potentials proposed, and r²SCAN+rVV10, optB88-vdW and RPBE are single points on those structures. optB88-vdW is close kin to rev-vdW-DF2, so their agreement shows little, and RPBE has no dispersion, so it binds large fragments too weakly. A star marks what is adsorbed. Each fragment is alone in its cell on a clean face, where a film that grows is crowded and rough. Energies are electronic, with no zero-point energy unless they say so. The slab is Rh100, with its lowest 50 atoms held, in a cell of 1.57 nm² by 25 Å, with a dipole correction. Its k-mesh is 2×2 shifted for structures and 3×3 for energies, which are extrapolated from a Gaussian smearing of 0.2 eV. Each energy had a search for lower electronic states. rev-vdW-DF2's also tested for a magnet, and the other methods have spin only where it found one. Wavenumbers are with the slab held still, so by the reduced mass the stretch of a bond to one of its atoms is too low, by up to about half where that atom is much the lighter. Reactants and products are each at their lowest found, and apart, from runs that aren't among those timed here. Atoms count as bonded within 1.22 times the sum of their covalent radii plus 0.1 Å, and hollows of different stacking aren't told apart.", "search": "The learned potential PET-MAD began 32 scans, and refined the lowest, which it also tried at 24 other places. Another learned potential climbed from 32 copies of the lowest tops. DFT tried 2 of the lowest paths, and a lower one may exist. Moves between sites and conformers are taken to be faster than the step. One calculator jumped between all these structures, which is the likely cause of any warning on its trajectory's energy.", "known_errors": ["Against 15 barriers of small molecules on Ru, Rh, Ir and NiAl, derived from measurements (three are those of functionals that match molecular beams, one of them RPBE), the mean absolute error was 0.41 eV (46% of the mean size) in rev-vdW-DF2, 0.50 (55%) in r²SCAN+rVV10, 0.35 (39%) in optB88-vdW and 0.16 (18%) in RPBE. On average rev-vdW-DF2 put the 7 from the gas 0.56 eV (77%) too low, the 5 splittings on the surface 0.29 eV (31%) too low and the 3 recombinations 0.28 eV (22%) too high. In rev-vdW-DF2, 29 differences between them of over 0.2 eV (0.87 on average) were 58% off, and 86% had the right sign. So rev-vdW-DF2 missed our pass mark (0.2 eV and 25%, with differences under 50% off and 85% right in sign). RPBE met it. Trends between faces are barely tested. No measured case had a halogen, a precursor or a large ligand, or was on Mo or a silicide.", "In all 26 whole reactions that were checked against tabulated enthalpies (of metal halides, carbonyls and RuO₄), all four methods put the way from the gaseous precursor to the film too far uphill, by a mean 1.6 to 1.9 eV a molecule (47% to 57% of the mean size). Their spread doesn't show this error, and how it's shared among the steps is unknown.", "A random 162 steps were searched again on PET-MAD alone, about three times as hard and from another seed. In rev-vdW-DF2 its top was over 0.1 eV lower (about 14% of a typical barrier) in 24, and that much higher in 11. Only 10 of the lower ones were converged saddles that lead to the products, and those were at most 0.5 eV lower.", "As a test of the program alone, VASP made r²SCAN+rVV10 single points on the same structures for 1099 steps of smaller fragments without spin. Its barriers differed from our DFT code's by a mean 0.004 eV (0.6% of their mean size), and by at most 0.03."], "outcome": "The top is a saddle that was converged on DFT's forces, with a negative curvature along its mode. DFT relaxations from its two sides gave the structures before and after it. Those could stop at 0.05 eV/Å, so either may be a shelf and no true minimum.", "top_above_the_reactants_eV": {"rev-vdW-DF2": 0.34, "r²SCAN+rVV10": 0.43, "optB88-vdW": 0.32, "RPBE": 0.1, "range": "0.33 eV, 111% of their mean size (0.11 eV without RPBE)"}, "reaction_energy_eV": {"rev-vdW-DF2": 0.01, "r²SCAN+rVV10": 0.14, "optB88-vdW": 0.01, "RPBE": -0.46, "range": "0.60 eV, 387% of their mean size (0.13 eV without RPBE)", "signs": "differ, but only by RPBE's"}, "rates": {"about": "By transition-state theory, at kT/h over the highest in free energy of the top and the two sides, with no tunnelling, diffusion or count of equivalent paths. Where two fragments meet, a constant is per site, and is to be multiplied by both coverages. The adsorbate's atoms vibrate harmonically on a rigid slab, with imaginary modes and those under 50 cm⁻¹ raised to that, which understates the entropy of what is loosely bound.", "°C": [200, 300, 400], "forward": {"rev-vdW-DF2_zero_point_change_to_the_top_eV": -0.05, "rev-vdW-DF2_prefactor_over_the_top_at_300_°C_per_s": "1.2e+14", "log10_rate_constant_per_s": {"rev-vdW-DF2": [10.9, 11.5, 12.0], "r²SCAN+rVV10": [10.0, 10.8, 11.4], "optB88-vdW": [11.2, 11.8, 12.2], "RPBE": [13.0, 13.1, 13.1], "range": [3.0, 2.3, 1.7], "range_without_RPBE": [1.2, 1.0, 0.8]}}, "backward": {"rev-vdW-DF2_zero_point_change_to_the_top_eV": -0.03, "rev-vdW-DF2_prefactor_over_the_top_at_300_°C_per_s": "2.8e+12", "log10_rate_constant_per_s": {"rev-vdW-DF2": [9.3, 9.8, 10.2], "r²SCAN+rVV10": [9.8, 10.3, 10.6], "optB88-vdW": [9.6, 10.1, 10.5], "RPBE": [6.3, 7.2, 7.9], "range": [3.5, 3.1, 2.7], "range_without_RPBE": [0.5, 0.5, 0.4]}}}, "in_rev-vdW-DF2": {"apart": {"Rh(CH3C(O)CHC(CH2)O)(cod)*": "Rh to 2 Rh; C to 1 Rh (×4); O to 1 Rh (×2)", "Rh(cod)*": "Rh to 3 Rh", "CH3C(O)CHC(CH2)O*": "C to 1 Rh (×3); O to 1 Rh (×2)"}, "along_the_path": {"before": {"eV_against_the_top_on_the_structures_mesh": -0.1, "parting_Rh1–O6_Å": 2.13, "bonded": "Rh to 3 Rh; C to 1 Rh (×3); O to 1 Rh (×2)"}, "top": {"eV_against_the_top_on_the_structures_mesh": 0.0, "parting_Rh1–O6_Å": 2.55, "bonded": "Rh to 3 Rh; C to 1 Rh (×2); O to 1 Rh (×2)"}, "after": {"eV_against_the_top_on_the_structures_mesh": -0.38, "parting_Rh1–O6_Å": 3.16, "bonded": "Rh to 3 Rh; C to 1 Rh (×2); O to 1 Rh (×2)"}}, "at_the_top": {"bonds_to_the_slab_Å": {"Rh1–Rh(s)": [2.59, 2.64, 3.12], "C2–Rh(s)": [2.13], "O6–Rh(s)": [2.09], "C7–Rh(s)": [2.17], "O14–Rh(s)": [2.12]}, "own_bonds_Å": {"C2–C5": 1.45, "C5–O6": 1.31, "C5–C7": 1.47, "C7–C9": 1.45, "C9–C10": 1.51, "C9–O14": 1.27, "Rh1–C15": 2.17, "Rh1–C17": 2.18, "C15–C17": 1.41, "C17–C19": 1.52, "C19–C22": 1.54, "Rh1–C25": 2.11, "C22–C25": 1.51, "Rh1–C27": 2.12, "C25–C27": 1.43, "C27–C29": 1.52, "C15–C32": 1.51, "C29–C32": 1.54}, "bader_charge_e": -0.34, "bader_charges_e": {"Rh1": 0.39, "C2": -0.11, "C5": 0.67, "O6": -1.08, "C7": -0.12, "C9": 0.8, "C10": 0.0, "O14": -1.08, "C15": -0.07, "C17": -0.09, "C19": 0.05, "C22": 0.05, "C25": -0.07, "C27": -0.1, "C29": 0.05, "C32": 0.04}, "work_function_eV": {"clean": 5.42, "with_it": 4.2}, "d_band_centre_of_the_bonded_atoms_when_clean_eV": -1.77, "largest_move_of_a_slab_atom_Å": 0.11, "wavenumbers_cm-1": "46i 45 48 60 64 72 80 83 94 115 121 172 184 202 229 249 266 289 307 314 336 363 365 389 399 420 454 477 478 521 528 610 628 650 672 710 749 775 801 804 828 846 851 870 887 908 919 925 957 969 970 983 984 996 1000 1054 1069 1134 1141 1146 1158 1187 1198 1204 1217 1276 1282 1295 1302 1315 1322 1331 1355 1370 1394 1398 1406 1409 1420 1426 1429 1443 1459 1464 2674 2820 2887 2904 2925 2928 2950 2957 2964 2980 2985 2991 2994 2995 3034 3040 3046 3067", "structure_Å": "Rh1 0.00 0.00 2.21; C2 1.23 4.63 2.22; H3 1.14 5.65 2.63; H4 2.10 4.07 2.59; C5 0.00 3.86 2.17; O6 0.08 2.55 2.13; C7 -1.29 4.55 2.25; H8 -1.23 5.55 2.67; C9 -2.53 3.85 2.51; C10 -3.58 4.55 3.35; H11 -3.43 4.24 4.40; H12 -3.49 5.64 3.29; H13 -4.59 4.23 3.04; O14 -2.76 2.64 2.17; C15 1.83 -0.17 3.36; H16 2.57 0.48 2.86; C17 0.86 0.46 4.17; H18 0.87 1.55 4.18; C19 0.11 -0.22 5.29; H20 -0.02 0.49 6.12; H21 0.70 -1.06 5.70; C22 -1.27 -0.71 4.82; H23 -1.99 0.13 4.85; H24 -1.67 -1.49 5.50; C25 -1.25 -1.22 3.40; H26 -2.23 -1.27 2.90; C27 -0.22 -2.02 2.82; H28 -0.60 -2.71 2.03; C29 1.00 -2.57 3.54; H30 1.27 -3.53 3.07; H31 0.74 -2.79 4.58; C32 2.22 -1.62 3.44; H33 2.92 -1.80 4.28; H34 2.78 -1.87 2.52; Rh(s) 0.02 -2.24 0.05; Rh(s) -1.37 0.04 0.02; Rh(s) 1.42 0.06 -0.01; Rh(s) 1.39 4.76 0.10; Rh(s) 0.04 2.36 0.04; Rh(s) -1.36 4.77 0.09; Rh(s) -2.70 2.39 0.06"}}, "notes": ["Whatever has over nine atoms other than H is in a wider cell than the rest. Each energy is taken against its own cell's clean slab."], "run_times": ["a search for a fragment's poses with the learned potential PET-MAD (134 atoms): 1,575 s on 16 vCPUs (AMD EPYC).", "a search for a step's saddles with the learned potential PET-MAD (134 atoms): 1,983 s on 16 vCPUs (AMD EPYC).", "rev-vdW-DF2 search for a saddle and its ends in our DFT code, with the learned potential PET-MAD choosing the steps (134 atoms): 2,705 s on 16 vCPUs (AMD EPYC).", "rev-vdW-DF2 relaxation of a slab in our DFT code (100 atoms): 59 s on 16 vCPUs (AMD EPYC).", "rev-vdW-DF2 single point on a slab in our DFT code, with a search for lower electronic states, 3 runs (100 to 134 atoms): 37 to 1,801 s each on 16 vCPUs (AMD EPYC).", "r²SCAN+rVV10 single point on a slab in our DFT code, with a search for lower electronic states, 2 runs (100 to 134 atoms): 352 to 524 s each on 16 vCPUs (AMD EPYC).", "optB88-vdW single point on a slab in our DFT code, with a search for lower electronic states, 2 runs (100 to 134 atoms): 75 to 179 s each on 16 vCPUs (AMD EPYC).", "RPBE single point on a slab in our DFT code, with a search for lower electronic states, 2 runs (100 to 134 atoms): 57 to 156 s each on 16 vCPUs (AMD EPYC).", "searches for saddles and their ends with a learned potential, and not DFT (134 atoms): 32 s on one shared H100.", "rev-vdW-DF2 force constants of an adsorbate by finite differences in our DFT code, 6 runs (134 atoms): 1,462 to 2,208 s each on 16 vCPUs (AMD EPYC)."]}